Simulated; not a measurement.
{"what": "Modifying a surface, as before an etch: N replaced by 2 O, on bare NbN(100)", "coverage": "2 exchanges in the cell, which is 2.6 per nm², or 1/4 for each (1×1) cell of the unreconstructed face", "series": "The coverage changes, through 1, 2, 4, 6 and 8 in the cell.", "method": "Plane-wave PAW DFT in our DFT code, with a smooth cutoff centred on 570 eV, a shifted 4×4 mesh, a dipole correction, and Gaussian smearing of 0.2 eV, extrapolated to zero. Slabs and gases were relaxed in r²SCAN+rVV10. RPBE and rev-vdW-DF2 are single points on the r²SCAN+rVV10 structures and lattice, and of those only rev-vdW-DF2 has dispersion. The cell keeps the untreated lattice, so a modified layer can be strained. Energies have no zero-point, thermal or spin–orbit terms, and none is a barrier. Each slab's energy had a search for lower electronic states, spin-polarised ones included. Each gas is the lowest of a few shapes, in each functional's own lowest spin, which needn't be the measured ground state.", "starting_surface": "Nb₃₂N₃₂, over 77.5 Å². The slab was cut from the bulk crystal, with 4 atomic layers. The lowest 2 are held at the bulk's places.", "search": "Basin hopping with short anneals, on the learned potentials PET-MAD-XS and PET-MAD-S (1.6), which have no spin, tried 5,936 structures, with the added atoms on the surface, in its bonds and beneath it. From the lowest, 200 more were tried on another learned potential. The lowest structures on like materials and at a lower coverage (repeated at other sites) were also tried here, first on a learned potential. The surface's own atoms could move, but none was added or lost beyond the exchange, which fixes only the net composition. A structure didn't count if a molecule had come off, if two like added atoms had bonded, if one lay among the held atoms, or if it stood over 6 Å above the starting top. DFT calculated 20 of them and relaxed 19, with PET-MAD-S choosing the optimiser's steps. DFT ranked them without spin, apart from the few that had a search for lower states, and then tried 15 of the others again with spin. The lowest in this cell needn't be the real surface's form, nor one that it can reach.", "known_errors": "This surface's values haven't been checked against measurements. On elemental metals, r²SCAN+rVV10 overbound 14 measured adatoms by a mean 12% of their bonds (0.41 eV), and RPBE erred by 5%. Against nine measured enthalpies of reactions among main-group gases, the bare electronic energies were off by a mean 2% (0.16 eV) in r²SCAN+rVV10, 8% in RPBE, 5% in rev-vdW-DF2 and 2% in HSE06. Against four of tungsten's fluorides, which also lack spin–orbit coupling, r²SCAN+rVV10 overbound by a mean 7% (0.9 eV). Removal energies haven't been checked against measurements, and aren't etch rates. They can jump by several eV between coverages, with how well the hole heals. Of about 1,600 whose remaining atoms another calculation also reached, a fifth were over 10% lower with the rest in its lowest known form. RPBE's removal energies can be far below the others'. In one test each on Si, TiN and HfO₂, relaxing the slabs in RPBE at its own volume raised them by 1, 5 and 19% (up to 0.65 eV), which closed under a fifth of that difference. A second search, twice as hard and from another seed, ended over 0.05 eV a cell above or below the first in 3 of 78 plain overlayers, and in 33 of 76 rebuilt layers. Those 33 differed by a median 3% of the mean reaction energy (0.04 eV), and four by over 10%. On the same structures and one k-point, VASP differed from our DFT code by a mean 0.7% in both 173 reaction energies (0.01 eV) and 100 removal energies (0.03 eV). Lower structures can still have been missed. A rebuilt layer's shift of levels depends on the structure that its search ended in, which all the methods share. In 76 such layers a second search moved it by a mean 22% (0.24 eV) in r²SCAN+rVV10, and by up to 2 eV, with a change of sign. It moved 78 plain overlayers' shifts by a mean 4%, and seven of those by 0.05 to 0.5 eV.", "lowest_structure_in_r²SCAN+rVV10": "Back bonds broken in the cell, besides those of the atoms that were exchanged: 1. Added atoms that lie beneath a neighbour: 1.", "reaction_energies_eV (negative is downhill)": [{"reaction": "N(surface) + 2 H₂O(g) → 2 O(surface) + NH₃(g) + 1/2 H₂(g)", "mean_from_the_starting_surface": {"r²SCAN+rVV10": -1.45, "RPBE": -0.83, "rev-vdW-DF2": -1.18}, "methods_on_its_sign": "they agree", "mean_from_1_to_2_in_the_cell": {"r²SCAN+rVV10": -1.37, "RPBE": 0.02, "rev-vdW-DF2": -1.25}}, {"reaction": "N(surface) + O₂(g) → 2 O(surface) + 1/2 N₂(g)", "mean_from_the_starting_surface": {"r²SCAN+rVV10": -5.42, "RPBE": -4.75, "rev-vdW-DF2": -5.18}, "methods_on_its_sign": "they agree"}], "taking_off_an_atom": {"about": "The energy to take one atom of the surface into the gas, alone or with ligands from within 5 Å. PET-MAD-S ranked up to 12 unlike atoms that have enough within that reach, mostly with only their own and the nearest others, and DFT relaxed what the easiest of those left behind. That had no further search, so each value is an upper bound on its reaction's energy in this cell. A lone atom was taken from a modified site. Bonds and moves are net changes, since a like atom can drop into the hole. Only these products were tried.", "from_this_surface": [{"leaves_as": "NbO(g)", "its_unpaired_electrons_in_r²SCAN+rVV10": 3, "energy_eV": {"r²SCAN+rVV10": 6.17, "RPBE": 4.47, "rev-vdW-DF2": 6.15}, "methods_on_the_sign": "they agree", "bonds_cut": {"Nb–N": 3, "Nb–O": 2}, "its_ligands": "It had 1 of its 1 ligand already.", "atoms_tried": 8, "largest_move_of_the_rest_Å": 0.4}, {"leaves_as": "NbO₂(g)", "its_unpaired_electrons_in_r²SCAN+rVV10": 1, "energy_eV": {"r²SCAN+rVV10": 6.46, "RPBE": 4.21, "rev-vdW-DF2": 6.03}, "methods_on_the_sign": "they agree", "bonds_cut": {"Nb–N": 4, "Nb–O": 5}, "net_bonds_gained_by_the_rest": {"Nb–N": 1}, "its_ligands": "It had 1 of its 2 ligands, and took 1 from other atoms.", "atoms_tried": 8, "largest_move_of_the_rest_Å": 0.71}, {"leaves_as": "NO(g)", "its_unpaired_electrons_in_r²SCAN+rVV10": 1, "energy_eV": {"r²SCAN+rVV10": 6.45, "RPBE": 4.98, "rev-vdW-DF2": 6.16}, "methods_on_the_sign": "they agree", "bonds_cut": {"Nb–N": 5, "Nb–O": 1}, "net_bonds_gained_by_the_rest": {"Nb–N": 1, "Nb–O": -2}, "its_ligands": "It had none of its 1 ligand, and took 1 from other atoms.", "atoms_tried": 6, "largest_move_of_the_rest_Å": 1.84}], "from_the_starting_surface": [{"leaves_as": "Nb(g)", "its_unpaired_electrons_in_r²SCAN+rVV10": 5, "energy_eV": {"r²SCAN+rVV10": 8.64, "RPBE": 7.92, "rev-vdW-DF2": 9.38}, "methods_on_the_sign": "they agree", "bonds_cut": {"Nb–N": 5}, "atoms_tried": 1, "largest_move_of_the_rest_Å": 0.2}]}, "the_modified_layer": {"about": "All in r²SCAN+rVV10, as means over each group. For the surface's own atoms, two numbers are the values before and after the modification. Bonds are judged by distance. A back bond joins two of the starting surface's atoms, other than H and terminal groups, and counts as broken once it's 25% longer or another atom has gone into it. ICOHP (more negative for a stronger covalent bond, and not a bond energy) and the bond order ICOBI come from our DFT code's own, still provisional projection, and compare only between bonds of the same elements. Bader's charges are left out where their basins are in doubt. Löwdin's depend on the projection, and show only trends.", "added_atoms": [{"atoms": "1 O, bonded to 4 Nb, with at least one of those over 0.6 Å above it", "height_over_those_Å": 0.28, "Bader_charge_e": -1.33, "Löwdin_charge_e": -0.74, "O–Nb": {"length_Å": 2.195, "range_Å": [2.09, 2.4], "ICOHP_eV": -3.11, "ICOBI": 0.38}}, {"atoms": "1 O, bonded to 1 Nb", "height_over_those_Å": 1.7, "Bader_charge_e": -0.93, "Löwdin_charge_e": -0.47, "O–Nb": {"length_Å": 1.706, "ICOHP_eV": -12.14, "ICOBI": 2.02}}, {"atoms": "1 O, bonded to 5 Nb", "height_over_those_Å": 0.29, "Bader_charge_e": -1.34, "Löwdin_charge_e": -0.75, "O–Nb": {"length_Å": 2.289, "range_Å": [2.09, 2.52], "ICOHP_eV": -2.6, "ICOBI": 0.31}}, {"atoms": "1 O, bonded to 2 Nb", "height_over_those_Å": 1.24, "Bader_charge_e": -1.12, "Löwdin_charge_e": -0.64, "O–Nb": {"length_Å": 1.967, "range_Å": [1.94, 1.99], "ICOHP_eV": -5.92, "ICOBI": 0.86}}], "lowest_and_highest_added_atom_over_the_starting_top_Å": [-0.37, 2.1], "mean_distance_to_the_nearest_like_added_atom_Å": {"O": 2.62}, "the_surface's_atoms": [{"atoms": "5 Nb, bonded to 1 O of the added atoms", "rise_Å": -0.04, "Bader_charge_e": [1.73, 1.76], "change_of_Löwdin_charge_e": 0.06, "back_bonds_an_atom": {"before": 5.4, "kept": 4.4, "lost_in_the_exchange": 1.0}, "kept_back_bonds": {"to": "N", "length_Å": [2.204, 2.188], "ICOHP_eV": [-3.45, -3.58], "ICOBI": [0.49, 0.507]}}, {"atoms": "2 Nb, bonded to 2 O of the added atoms", "rise_Å": 0.44, "Bader_charge_e": [1.81, 2.2], "change_of_Löwdin_charge_e": 0.27, "back_bonds_an_atom": {"before": 5.0, "kept": 3.0, "broken": 0.5, "lost_in_the_exchange": 1.5}, "kept_back_bonds": {"to": "N", "length_Å": [2.194, 2.154], "ICOHP_eV": [-3.74, -4.08], "ICOBI": [0.567, 0.61]}}, {"atoms": "1 Nb, bonded to 3 O of the added atoms", "rise_Å": 0.15, "Bader_charge_e": [1.81, 2.05], "change_of_Löwdin_charge_e": 0.21, "back_bonds_an_atom": {"before": 5.0, "kept": 3.0, "lost_in_the_exchange": 2.0}, "kept_back_bonds": {"to": "N", "length_Å": [2.161, 2.119], "ICOHP_eV": [-3.94, -4.49], "ICOBI": [0.609, 0.691]}}], "broken_back_bonds_in_the_cell": 1}, "levels_eV": {"work_function_before_and_after": {"r²SCAN+rVV10": [3.18, 4.29], "RPBE": [3.0, 4.09], "rev-vdW-DF2": [3.56, 4.58]}, "its_change": {"r²SCAN+rVV10": 1.11, "RPBE": 1.09, "rev-vdW-DF2": 1.02}}, "other_structures": {"others_that_r²SCAN+rVV10_relaxed_to_within_0.01_to_0.2_eV_a_cell": 7, "some_with_other_sites_or_bonds (which needn't be the next lowest)": [{"r²SCAN+rVV10_energy_above_this_one_eV_a_cell": 0.0, "added_atoms": "2 O bonded to 4 Nb; 1 O bonded to 1 Nb; 1 O bonded to 2 Nb. Broken bonds of the surface's own: 1."}, {"r²SCAN+rVV10_energy_above_this_one_eV_a_cell": 0.06, "added_atoms": "2 O bonded to 1 Nb; 2 O bonded to 5 Nb. Broken bonds of the surface's own: 0."}]}, "structure": {"about": "Relaxed in r²SCAN+rVV10, in Cartesian Å, and without its 32 deepest atoms.", "cell": [[8.805, 0.0, 0.0], [0.0, 8.805, 0.0], [0.0, 0.0, 26.0]], "added": ["O 2.11 6.48 10.85", "O 3.24 1.11 9.87", "O 1.93 8.38 8.44", "O 4.68 2.46 8.39"], "others": ["Nb 2.12 6.40 9.15", "N 0.16 2.10 8.82", "N 6.41 0.07 8.81", "N 4.32 6.72 8.71", "N 6.60 4.41 8.70", "N 2.23 4.30 8.70", "N 8.77 6.53 8.68", "Nb 2.20 2.20 8.64", "Nb 4.28 8.78 8.61", "Nb 6.58 6.64 8.47", "Nb 8.77 4.35 8.46", "Nb 6.82 2.20 8.46", "Nb 8.58 8.73 8.45", "Nb 4.42 4.61 8.42", "Nb 6.67 8.78 6.53", "Nb 8.78 2.22 6.52", "N 2.13 2.06 6.50", "N 4.52 0.17 6.48", "Nb 2.39 4.26 6.48", "Nb 8.73 6.56 6.46", "Nb 4.26 6.77 6.44", "Nb 6.77 4.43 6.44", "N 2.11 6.48 6.41", "Nb 2.35 8.66 6.41", "N 6.48 6.61 6.41", "N 6.55 2.21 6.40", "N 0.19 4.38 6.39", "N 0.09 8.78 6.39", "N 4.57 4.58 6.38", "Nb 4.29 2.38 6.33"]}, "run_times": ["r²SCAN+rVV10 relaxation of the starting surface in our DFT code, with other functionals' single points (64 atoms): 2,398 s on 16 vCPUs (Intel Xeon).", "r²SCAN+rVV10 relaxations of a gas in our DFT code, with other functionals' single points, 9 runs (1 to 4 atoms): 29 to 1,162 s each on 8 vCPUs (AMD EPYC, AMD EPYC 9755, Intel Xeon).", "relaxations with the treatment undone, on the learned potential PET-MAD-S (1.6): 44 s on 32 vCPUs (AMD EPYC 9755).", "r²SCAN+rVV10 relaxations of the surfaces that products leave behind, in our DFT code, with other functionals' single points, 3 runs (63 to 64 atoms): 1,122 to 3,474 s each on 32 vCPUs (AMD EPYC 9755, Intel Xeon 6975P-C).", "basin hopping on the learned potentials PET-MAD-XS and PET-MAD-S (1.6), 2 runs (66 atoms): 623 to 709 s each on 16 vCPUs (AMD EPYC).", "random changes to structures, with no calculation: 7 s on 4 vCPUs (AMD EPYC).", "relaxations with a learned potential, and not DFT, 2 runs (66 atoms): 3 to 23 s each on one shared H100.", "r²SCAN+rVV10 relaxations of a coverage's candidates in our DFT code, with other functionals' single points, 2 runs (66 atoms): 5,444 to 6,735 s each on 32 vCPUs (AMD EPYC 9755, Intel Xeon 6975P-C)."]}